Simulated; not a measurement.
{"formula": "PbMgCd2F8", "space_group": "P2/m", "property": "spin–orbit splittings at the band edges", "method": {"name": "r²SCAN with spin–orbit coupling", "program": "dft", "known_error": "In our tests on 11 semiconductors with no atom heavier than tellurium, r²SCAN's split-off energies were typically 5% under the measured ones (in Carrier and Wei, arXiv:cond-mat/0403409), while its gaps are usually too narrow, and its spin splittings have had only one test against measurement (Sakano et al., arXiv:1205.3005)."}, "notes": ["The bands, and so the gap, were made self-consistent with spin–orbit coupling, with no atom moved.", "The crystal has an inversion, which with time reversal keeps every level twofold, so no band's spins are split.", "Coordinates of k are in the reciprocal axes of the conventional cell.", "The remaining notes are on the crystal's structure and ground state.", "Without spin–orbit coupling, the gap in r²SCAN of a halide of Tl or Pb is typically about 10% too narrow.", "With spin–orbit coupling a gap in r²SCAN is usually too narrow, so it needn't be nearer the real one than the gap without."], "values": {"r²SCAN_gap_without_the_coupling_eV": 3.94, "r²SCAN_gap_with_the_coupling_eV": 3.77, "valence_top_at": "zone-boundary point k = (0.5, 0.5, 0)", "conduction_bottom_at": "zone-boundary point k = (0, 0, 0.5)", "valence_spin_splitting_meV": 0, "valence_spin_splitting_coefficient_α_eV_Å": 0, "conduction_spin_splitting_meV": 0, "conduction_spin_splitting_coefficient_α_eV_Å": 0}, "structure": {"cell": {"a": 5.025, "b": 7.029, "c": 5.072, "beta": 90.89}, "sites": [["Pb", "1a", 0, 0, 0], ["Mg", "1b", 0, 0.5, 0], ["Cd", "2l", 0.5, 0.2674, 0.5], ["F", "2m", 0.3712, 0, 0.7141], ["F", "2n", 0.3021, 0.5, 0.7344], ["F", "4o", 0.1695, 0.2911, 0.2104]], "relaxed_in": "r²SCAN", "starting_structure": "a calculated one from the Alexandria database"}, "ground_state": {"method": "r²SCAN", "program": "dft", "energy_above_hull_meV_per_atom": 69, "magnetic_order": "none"}, "notes_on_the_results": {"notes": ["Without the coupling, neither edge is a threefold level that lies clear of the other bands, so no split-off energy is given."]}, "run_times": {"this_property": ["r²SCAN+SOC single point with band energies (12 atoms, 60 k-points, with a search for the band edges over many further k-points): 18 s on 16 vCPUs (Intel Xeon)."]}}